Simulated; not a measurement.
{"formula": "Rb2MnGeI6", "space_group": "P1", "property": "band gap", "method": {"name": "HSE06, without phonons or spin–orbit coupling, but for the values that name the coupling", "program": "dft", "known_error": "We have no test on such magnets, and in our tests on 44 magnetic insulators of 3d metals HSE06 missed the measured gap by 0.7 eV on average."}, "notes": ["Whether the gap is direct is judged in the zone of the magnetic cell, which is twice as large as the crystal's primitive cell and folds its bands.", "Excitations within a partly filled d shell can absorb light far below this gap.", "That is with the moments along c, and is only an estimate, since a magnet's band edges may be other states in the two methods.", "The remaining notes are on the crystal's structure and ground state.", "r²SCAN+U+rVV10 can choose the wrong magnetic order, or give one to a crystal that really has none."], "caution": "The crystal's structure or ground state is in some doubt; see the notes after the results.", "structure": {"cell": {"a": 7.909, "b": 8.165, "c": 8.427, "alpha": 60.93, "beta": 78.71, "gamma": 62.92}, "sites": [["Rb", "1a", 0, 0, 0], ["Rb", "1a", 0.3685, 0.157, 0.3443], ["Mn", "1a", 0.579, 0.7472, 0.0007], ["Ge", "1a", 0.1186, 0.6012, 0.6375], ["I", "1a", 0.3997, 0.7311, 0.7742], ["I", "1a", 0.422, 0.5991, 0.3289], ["I", "1a", 0.5072, 0.1385, 0.9061], ["I", "1a", 0.8765, 0.0073, 0.4559], ["I", "1a", 0.9608, 0.515, 0.0059], ["I", "1a", 0.9431, 0.4416, 0.5442]], "relaxed_in": "r²SCAN+U+rVV10 (U = 1.7 eV on Mn)", "starting_structure": "a calculated one from the Alexandria database"}, "values": {"band_gap_eV": 3.12, "gap_type": "indirect", "least_direct_gap_eV": 3.31, "band_gap_with_spin_orbit_eV": 3.01, "sizes_of_the_largest_moments_within_atomic_spheres_μB": {"Mn": 4.48}}, "ground_state": {"method": "r²SCAN+U+rVV10", "program": "dft", "energy_above_hull_meV_per_atom": 40, "band_gap_eV": 2.65, "band_gap_with_spin_orbit_eV": 2.54, "magnetic_order": "antiferromagnetic"}, "notes_on_the_results": {"notes": ["The gap with spin–orbit coupling is HSE06's, less the 0.11 eV that the coupling takes from the gap in r²SCAN+U+rVV10 on this structure.", "The remaining notes are on the crystal's structure and ground state.", "The spins lie 7.9 Å or more apart and hardly couple, so they would be paramagnetic at all but the lowest temperatures.", "The ground state's band edges weren't searched for again with spin–orbit coupling, so its gap with that may be too wide."]}, "run_times": {"this_property": ["HSE06 single point with band energies (20 atoms, 8 k-points, bands at 4 k-points, spin-polarised): 2.0 min on 32 vCPUs (Intel Xeon).", "PBEsol+U single point (20 atoms, 4 k-points, spin-polarised): 10 s on 4 vCPUs (Intel Xeon).", "HSE06 single point (20 atoms, 8 k-points, spin-polarised): 61 s on 32 vCPUs (Intel Xeon).", "Together these used 96 vCPU-minutes."]}}